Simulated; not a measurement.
{"formula": "BaCa2VF8", "space_group": "P2/m", "property": "band gap and magnetic moments under pressure", "method": {"name": "r²SCAN+U (U = 1 eV on V), from cells of slightly less and more volume with the shape and atoms relaxed, at 0 K", "program": "dft", "known_error": "In our tests of r²SCAN on nine mostly stiff crystals without moments, the gap's dE/d ln V was on average 1.0 eV from the measured one and its dE/dP 7 meV per GPa, though a soft crystal's error per GPa can be many times that, and those tests say nothing of a magnet's slopes."}, "notes": ["The remaining notes are on the crystal's structure and ground state.", "In our tests on five chlorides and bromides, the gap in r²SCAN with a U was up to 1.5 eV too narrow. We have tested no fluoride, whose gap may be several eV too narrow.", "r²SCAN+U can choose the wrong magnetic order, or give one to a crystal that really has none."], "caution": "Some of these results are doubtful; see the notes after them.", "values": {"gap_slope_with_pressure_meV_per_GPa": null, "gap_slope_with_log_volume_eV": null, "least_direct_gap_slope_with_log_volume_eV": null, "log_moment_slope_with_log_volume": 0.02, "hydrostatic_bulk_modulus_GPa": 62.5}, "structure": {"cell": {"a": 4.169, "b": 7.606, "c": 5.529, "beta": 94.06}, "sites": [["Ba", "1a", 0, 0, 0], ["Ca", "2l", 0.5, 0.269, 0.5], ["V", "1b", 0, 0.5, 0], ["F", "2m", 0.5118, 0, 0.2765], ["F", "2n", 0.4245, 0.5, 0.2393], ["F", "4o", 0.0496, 0.2866, 0.745]], "relaxed_in": "r²SCAN+U (U = 1 eV on V)", "starting_structure": "a calculated one from the Alexandria database"}, "ground_state": {"method": "r²SCAN+U", "program": "dft", "energy_above_hull_meV_per_atom": 100, "band_gap_eV": 2.62, "magnetic_order": "ferromagnetic", "kind_of_order_is_decided_in_this_method": false}, "notes_on_the_results": {"notes": ["With 2% less and more volume (steps of 0.02 in ln V), and the shape and atoms relaxed, in the same magnetic order, the pressure changes by +1.47 and −1.03 GPa, which is a bulk modulus of 62.5 GPa. Each 1% of volume changes a by 0.68%, b by 0.14% and c by 0.13%, and the angles too.", "The r²SCAN+U gap changes by +21 meV when squeezed and by −31 meV when stretched. Those make no single slope. The squeezed side alone gives a dE/d ln V of −1.06 eV and the stretched side −1.56, and neither counts as a result.", "The least direct gap changes by +24 meV when squeezed and by −33 meV when stretched. Those make no single slope. The squeezed side alone gives a dE/d ln V of −1.21 eV and the stretched side −1.65, and neither counts as a result.", "The integral of the spin density's size, which is 0.26 μB per atom, changes by −0.05% when squeezed and by +0.04% when stretched, so d ln m/d ln V is 0.02. The net moment doesn't change.", "The remaining notes are on the crystal's structure and ground state.", "The magnetic order is undecided, since the lowest states are too close to rank with confidence.", "The gap depends on the order: in r²SCAN+U and on the same k-points, another state, with opposed spins and no net moment, has a gap that is 0.06 eV wider."]}, "run_times": {"this_property": ["r²SCAN+U relaxation in a fixed cell, 9 runs (12 atoms, 216 k-points, spin-polarised): from 8 s (1 step) to 45 s (4 steps) on 16 vCPUs, summing to 3.3 min.", "r²SCAN+U single point with band energies, 3 runs (12 atoms, 216 k-points, bands at 76 k-points, spin-polarised): 10 to 17 s each on 16 vCPUs, summing to 37 s.", "Together these used 63 vCPU-minutes."]}}